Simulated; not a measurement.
{"formula": "Ca2AuSn", "space_group": "Fm-3m", "property": "Bader charges", "method": {"name": "r²SCAN, with Bader's analysis of the density", "program": "our DFT code", "known_error": "In our tests on over 100 crystals, our DFT code's and VASP's mean charges of an element differed by 0.01 e in the median, and by about 0.3 e at most, in perchlorates, where our DFT code's match a calculation with all the electrons."}, "notes": ["A Bader charge is not an oxidation state: in a salt it's usually smaller, and in an alloy it also counts how the atoms share the space.", "Our own script averages the atoms' charges, and gives any maximum of the density on a bond between two like atoms of a non-metal or metalloid to those atoms.", "Electrons between the atoms, as in an electride, count as an atom's unless the density has a maximum there.", "The values leave out spin–orbit coupling."], "caution": "The crystal's structure or ground state is in some doubt; see the notes after the results.", "structure": {"cell": {"a": 7.45}, "sites": [["Ca", "8c", 0.25, 0.25, 0.25], ["Au", "4a", 0, 0, 0], ["Sn", "4b", 0.5, 0.5, 0.5]], "relaxed_in": "r²SCAN", "starting_structure": "a calculated one from the Alexandria database"}, "values": {"mean_charges_e": {"Ca": 1.37, "Au": -1.32, "Sn": -1.42}, "mean_basin_volumes_Å3": {"Ca": 14.4, "Au": 34.9, "Sn": 39.7}}, "ground_state": {"method": "r²SCAN", "program": "our DFT code", "energy_above_hull_meV_per_atom": 50, "magnetic_order": "none"}, "notes_on_the_results": {"notes": ["The remaining notes are on the crystal's structure and ground state.", "Another structure of this formula, one from Alexandria in space group P4/mmm, lies 14 meV per atom below the crystal."]}, "run_times": {"this_property": ["Our DFT code, r²SCAN single point with Bader charges (4 atoms, 13×13×13 k-mesh): 11 s on 4 vCPUs (Intel Xeon)."]}}